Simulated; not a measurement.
{"formula": "Sr5Ge2P6", "space_group": "Pbam", "property": "Bader charges", "method": {"name": "r²SCAN+rVV10, with Bader's analysis of the density", "program": "our DFT code", "known_error": "In our tests on over 100 crystals, our DFT code's and VASP's mean charges of an element differed by 0.01 e in the median, and by about 0.3 e at most, in perchlorates, where our DFT code's match a calculation with all the electrons."}, "notes": ["Sites are numbered by element in the order of the structure's list, and are given only where an element's atoms differ by 0.05 e or more.", "A Bader charge is not an oxidation state: in a salt it's usually smaller, and in an alloy it also counts how the atoms share the space.", "Our own script averages the atoms' charges, and gives any maximum of the density on a bond between two like atoms of a non-metal or metalloid to those atoms.", "Electrons between the atoms, as in an electride, count as an atom's unless the density has a maximum there."], "caution": "The crystal's structure or ground state is in some doubt; see the notes after the results.", "structure": {"cell": {"a": 11.529, "b": 14.184, "c": 4.021}, "sites": [["Sr", "2a", 0, 0, 0], ["Sr", "4g", 0.0727, 0.2474, 0], ["Sr", "4g", 0.1613, 0.5028, 0], ["Ge", "4h", 0.1763, 0.7118, 0.5], ["P", "4g", 0.1801, 0.8176, 0], ["P", "4h", 0.016, 0.6134, 0.5], ["P", "4h", 0.1649, 0.1011, 0.5]], "relaxed_in": "r²SCAN+rVV10", "starting_structure": "a calculated one from the Alexandria database"}, "values": {"mean_charges_e": {"Sr": 1.43, "Ge": 0.53, "P": -1.37}, "charges_of_unlike_sites_e": {"P1": -1.15, "P2": -1.4, "P3": -1.55}, "mean_basin_volumes_Å3": {"Sr": 19.2, "Ge": 18.2, "P": 32.8}}, "ground_state": {"method": "r²SCAN+rVV10", "program": "our DFT code", "energy_above_hull_meV_per_atom": 67, "magnetic_order": "none"}, "notes_on_the_results": {"notes": ["The remaining notes are on the crystal's structure and ground state.", "Another structure of this formula, one built by analogy with a form of Sr₅Sn₂P₆, in space group Pbam too but with its atoms arranged differently, lies 19 meV per atom below the crystal.", "The ground state's bands, in r²SCAN+rVV10, touch or overlap only slightly, and that functional can close a real gap."]}, "run_times": {"this_property": ["Our DFT code, r²SCAN+rVV10 single point with Bader charges (26 atoms, 144 k-points): 42 s on 16 vCPUs (Intel Xeon)."]}}